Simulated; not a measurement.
{"formula": "Ba2Mg3In4Ga", "space_group": "P-4m2", "property": "plasma frequency and Fermi velocity", "method": {"name": "r²SCAN", "program": "The DFT code and BoltzTraP2 26.3.1", "known_error": "In our tests on 28 metals, its plasma frequencies missed the measured ones by 13% in the median and were mostly too high, most of all in the magnets Fe and FeSn, at 1.7 and 2.6 times the measured."}, "notes": ["BoltzTraP2 interpolated the bands from 480 irreducible k-points. The sums over the Fermi surface are at 300 K, without spin–orbit coupling. The plasma frequency is Drude's, unscreened. All electrons are taken to have one mean free path λ, which isn't calculated. Correlations that make electrons heavier are left out."], "structure": {"cell": {"a": 4.812, "c": 12.36}, "sites": [["Ba", "2g", 0, 0.5, 0.2404], ["Mg", "1a", 0, 0, 0], ["Mg", "2g", 0, 0.5, 0.6373], ["In", "1c", 0.5, 0.5, 0.5], ["In", "1d", 0, 0, 0.5], ["In", "2g", 0, 0.5, 0.8702], ["Ga", "1b", 0.5, 0.5, 0]], "relaxed_in": "r²SCAN", "starting_structure": "a calculated one from the Alexandria database"}, "values": {"plasma_frequency_eV": 4.18, "rms_fermi_velocity_1e5_m_per_s": 7.05, "resistivity_times_mean_free_path_1e-16_ohm_m2": 21.1, "lowest_plasma_frequency_eV": 2.48, "highest_plasma_frequency_eV": 4.81, "resistivity_times_mean_free_path_along_best_axis_1e-16_ohm_m2": 16.3, "resistivity_times_mean_free_path_along_worst_axis_1e-16_ohm_m2": 52.8}, "ground_state": {"method": "r²SCAN", "program": "dft", "energy_above_hull_meV_per_atom": 64, "magnetic_order": "none"}, "notes_on_the_results": {"notes": ["The plasma frequency is 4.81 eV in the ab plane and 2.48 along c, with a root mean square of 4.18. On their own k-mesh, these sums have 0.39 states per eV and atom at the Fermi level.", "The resistivity times λ is 16.3 × 10⁻¹⁶ Ω m² in the ab plane and 52.8 along c, with a harmonic mean of 21.1."]}, "run_times": {"this_property": ["r²SCAN single point with band energies (10 atoms, 144 k-points, bands at 40 k-points): 23 s on 4 vCPUs (AMD EPYC).", "r²SCAN single point with band energies, 6 runs (10 atoms, 144 k-points): from 16 s (bands at 84 k-points) to 33 s (bands at 320 k-points) on 16 vCPUs (AMD EPYC), summing to 2.6 min.", "BoltzTraP2, band interpolation and Boltzmann transport, 4 runs (10 atoms, 5 bands): from 4 s (40 irreducible k-points) to 7 s (480 irreducible k-points) on 4 vCPUs (AMD EPYC), summing to 21 s.", "Together these used 45 vCPU-minutes."]}}